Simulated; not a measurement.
{"formula": "FeNi3", "space_group": "Pmmn", "property": "magnetocrystalline anisotropy and orbital moments", "method": {"name": "r²SCAN with spin–orbit coupling, in the projected form, by second variation, summed by tetrahedra", "program": "dft", "known_error": "On 20 ferromagnetic metals in our tests, given their measured structures and orders, it had the measured easy direction for 16 and the anisotropy constant within a factor of two for 10, but another order can reverse its sign. r²SCAN has no unique form for spins that can tilt. On 60 random magnets with small cells, in the DFT code but with smearing, older PAW data and coarser k-meshes, the spin–orbit part in its multicollinear form, which we trust less, differed from the projected form's by a median of 21%, and had the other sign for 6. In the projected form, second variation came within 10% of self-consistent runs for 56 of the 58 of those that had both."}, "notes": ["The anisotropy field is 2K/M, the magnetic hardness is √(K/μ₀M²), and the bound on the energy product is for a coercivity as large as that field.", "The anisotropy is for 0 K, and includes the dipolar energy. We haven't tested the orbital moments against measurements.", "An element's sites are numbered as they come in the structure.", "The remaining notes are on the crystal's structure and ground state.", "r²SCAN puts the magnetic metals Cr, Fe and Co too low in energy beside many of their compounds, so one that has been made can seem unstable, most of all where that element is among its competing phases.", "r²SCAN can give a metal moments that are too large, or that the real one lacks, and can choose the wrong order."], "structure": {"origin_choice": 2, "cell": {"a": 4.033, "b": 4.986, "c": 4.31}, "sites": [["Fe", "2a", 0.25, 0.25, 0.1676], ["Ni", "2b", 0.25, 0.75, 0.1732], ["Ni", "4e", 0.25, 0.0033, 0.668]], "relaxed_in": "r²SCAN", "starting_structure": "a calculated one from the Alexandria database"}, "values": {"anisotropy_constant_MJ_per_m3": 0.68, "anisotropy_energy_meV_per_magnetic_atom": 0.046, "easy_axis": "a", "hard_axis": "b", "direction_is_clear_of_the_k_point_error": true, "anisotropy_field_T": 1.3, "magnetic_hardness_parameter": 0.68, "bound_on_the_energy_product_kJ_per_m3": 375, "spin_magnetisation_T": 1.37, "orbital_moments_μB": {"spins along a": {"Fe": 0.056, "Ni1": 0.047, "Ni2": 0.042}, "spins along c": {"Fe": 0.054, "Ni1": 0.048, "Ni2": 0.046}}}, "measured": ["Measured on Ni3Fe (Pm-3m): magnetic anisotropy constant -0.0025 MJ/m³ (K1, slowly cooled, atomically ordered).", "Measured on Ni3Fe (Pm-3m): magnetic anisotropy constant -0.0025 MJ/m³ (K1, atomically ordered).", "Measured on Ni3Fe (fcc): saturation magnetisation 1.265 T (300 K).", "Measured on FeNi3 (Cu3Au (L1_2) type, ordered, Pm-3m): saturation magnetisation 1.265 T (298 K)."], "ground_state": {"method": "r²SCAN", "program": "dft", "energy_above_hull_meV_per_atom": 37, "magnetic_order": "ferromagnetic"}, "notes_on_the_results": {"notes": ["Spin–orbit coupling is added to the collinear state by second variation. In r²SCAN the spin moments within atomic spheres are Fe 3.11, Ni1 0.78, Ni2 0.78 μB. The magnetic atoms are taken to be those of Fe, Ni1 and Ni2.", "The easiest direction is a. Spins along c cost 0.046 meV per magnetic atom more, and along b, the hardest, 0.066. The barrier between the first two is K = 0.68 MJ/m³, to within about 0.04 from the k-points and how they are summed.", "In meV per magnetic atom, the energy along c less that along a is made of +0.045 from spin–orbit coupling in second variation with smearing, +0.001 from removing the smearing and +0.001 from the dipolar fields between the atoms (without a sample's shape). Half the change in each element's spin–orbit energy is Fe +0.017, Ni +0.027. That splits what two elements cause together equally between them, and would add up to the first part if second order were exact.", "Orbital moments are means over a site's atoms, projected on orthogonalised (Löwdin) atomic orbitals, in second variation, and positive where parallel to the atom's spin.", "The dipolar part is summed over the spin density of the run without spin–orbit coupling. It leaves out each atom's field on itself, taking an atom to be all the points that lie nearest to it.", "In its projected form, r²SCAN sees the spin density only along the direction that is being tested, so a tilt of the spins away from that direction has no exchange field.", "The finest k-mesh has 4,000 points. The directions' energies are summed on it by tetrahedra, which have no smearing but converge more slowly with the k-mesh. The density, the spin and orbital moments and the elements' shares have a Gaussian smearing of 0.1 eV. The PAW data and the cutoff, of 561 eV, are the defaults of the DFT code.", "The remaining notes are on the crystal's structure and ground state.", "The crystal lies 37 meV per atom above another structure of this formula, a measured one (COD 9013941) in space group Pm-3m."]}, "run_times": {"this_property": ["r²SCAN single point (8 atoms, 500 k-points, spin-polarised): 34 s on 4 vCPUs (Intel Xeon).", "NumPy and SciPy, dipolar sum over the spin density: 4 s on 4 vCPUs (Intel Xeon).", "r²SCAN single point with force-theorem magnetic anisotropy, continued from the converged state (8 atoms, 500 k-points, 4,000-point k-mesh for the non-self-consistent bands, spin-polarised): 5.8 min on 4 vCPUs (Intel Xeon).", "Together these used 26 vCPU-minutes."]}}